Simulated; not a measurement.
{"formula": "Na2Mn(CO3)(PO4)", "space_group": "P2_1/m", "property": "magnetic ordering temperature, exchange couplings and magnons", "method": {"name": "r²SCAN+U (U = 1.7 eV on Mn) fit to collinear orders' energies, with a classical Monte Carlo", "program": "The DFT code and UppASD 6.0.2", "known_error": "On oxides and fluorides with a U it was mostly too low, and came within a quarter of the measured ordering temperature for 7 of 9 in our first test but only 1 of 11 in a second, where it gave 0.1 to 2 times the measured one, and it was far too high for a ferromagnetic iodide."}, "notes": ["These values belong to the calculated collinear order, which may well not be the real one, and another order would have others.", "The couplings are from the energies of collinear orders, with the relaxed crystal held. 16 runs were made, in cells of up to 48 atoms. The k-meshes have 16 to 36 points.", "The Curie–Weiss temperature is much rougher than an ordering temperature, and can have the wrong sign where couplings compete.", "A coupling's neighbours are the number of such pairs that an atom of its first site has, on average.", "With the same couplings, quantum spins S would have mean-field and Curie–Weiss temperatures (S + 1)/S times as large as these classical ones.", "With a U the couplings and magnons may still be too strong. Classical spins order too low, which can hide that in the temperature.", "The remaining notes are on the crystal's structure and ground state.", "In our tests on oxides, the gap in r²SCAN with a U missed measured ones by 0.5 eV on average, and was about as often too wide as too narrow.", "r²SCAN+U can choose the wrong magnetic order, or give one to a crystal that really has none."], "caution": "Some of these results are doubtful; see the notes after them.", "structure": {"cell": {"a": 5.185, "b": 6.462, "c": 8.968, "beta": 90.37}, "sites": [["Na", "4f", 0.2257, 0.0057, 0.2679], ["Mn", "2e", 0.2292, 0.25, 0.857], ["C", "2e", 0.2892, 0.25, 0.5793], ["P", "2e", 0.6999, 0.25, 0.072], ["O", "2e", 0.0753, 0.25, 0.66], ["O", "2e", 0.2774, 0.25, 0.441], ["O", "2e", 0.3985, 0.25, 0.0499], ["O", "2e", 0.4946, 0.25, 0.6592], ["O", "2e", 0.8283, 0.25, 0.9192], ["O", "4f", 0.2246, 0.5582, 0.8367]], "relaxed_in": "r²SCAN+U (U = 1.7 eV on Mn)", "starting_structure": "a calculated one from the Materials Project"}, "values": {"curie_temperature_K": 10, "mean_field_temperature_K": 34, "curie_weiss_temperature_K": 34, "model_keeps_the_order": true, "magnon_bandwidth_meV": 8.1, "mean_spins_with_what_they_induce_μB": {"Mn": 4.0}, "chief_couplings": [{"pair": "Mn–Mn", "distance_Å": 4.77, "neighbours": 2, "J_meV": 0.03}, {"pair": "Mn–Mn", "distance_Å": 4.98, "neighbours": 2, "J_meV": 0.62}, {"pair": "Mn–Mn", "distance_Å": 5.18, "neighbours": 2, "J_meV": 0.14}, {"pair": "Mn–Mn", "distance_Å": 6.46, "neighbours": 2, "J_meV": 3.57}, {"pair": "Mn–Mn", "distance_Å": 7.54, "neighbours": 2, "J_meV": -0.01}, {"pair": "Mn–Mn", "distance_Å": 7.72, "neighbours": 2, "J_meV": 0.01}, {"pair": "Mn–Mn", "distance_Å": 8.28, "neighbours": 4, "J_meV": 0.0}]}, "ground_state": {"method": "r²SCAN+U", "program": "dft", "energy_above_hull_meV_per_atom": 0, "magnetic_order": "ferromagnetic", "kind_of_order_is_decided_in_this_method": false}, "notes_on_the_results": {"notes": ["They are fitted to E = −Σ J e·e over pairs of unit vectors, so a positive J favours parallel spins. There are 7 couplings, out to 8.3 Å, which take in those of longer bonds. The fit misses the energies by 0.00 meV per spin, where those energies span 8.1 meV per spin.", "All of one atom's couplings add up to: Mn +8.70 meV.", "This order isn't quite stable in the model, but cooling it in UppASD finds nothing that is lower by a thousandth of its energy.", "In one direction its order has next to no stiffness, since its layers or chains are hardly coupled or since couplings cancel, and a lone layer or chain of such spins never quite orders. So the Monte Carlo's figure is only an estimate: the temperature at which the order spreads across the finite sample that was simulated, or across one of its layers. Whether and where the real crystal orders would depend on its anisotropy and on quantum fluctuations, which are left out.", "The magnons are from linear spin-wave theory without anisotropy, and some spins twist almost freely, at least in one direction, so no stiffness is given for the long waves.", "The remaining notes are on the crystal's structure and ground state.", "The magnetic order is undecided, since the lowest states are too close to rank with confidence."]}, "run_times": {"this_property": ["r²SCAN+U single point, 16 runs (spin-polarised): from 9 s (24 atoms, 36 k-points) to 38 s (48 atoms, 16 k-points) on 16 vCPUs, summing to 6.2 min.", "UppASD, classical Heisenberg Monte Carlo temperature scan with the model's ground state and spin waves (2 spins and 16 couplings per cell, supercells of some thousands of spins): 21 s on 16 vCPUs (AMD EPYC).", "Together these used 1.7 vCPU-hours."]}}